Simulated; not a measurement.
{"formula": "LiZrRhGe", "space_group": "F-43m", "property": "effective masses", "method": {"name": "r²SCAN without spin–orbit coupling or phonons, as the bare bands' conductivity masses, averaged over each edge's carriers at 300 K", "program": "The DFT code and BoltzTraP2 26.3.1", "known_error": "We have no test on the edges of a gap that may lie between d levels, whose masses depend strongly on the functional."}, "notes": ["The distance to the next band is the least at one k-point, among the states within 0.1 eV of the edge.", "Spin–orbit coupling splits a degenerate valence top, and in our tests on nine cubic crystals made the holes' density-of-states mass 1.8 times lighter.", "The remaining notes are on the crystal's structure and ground state.", "In an intermetallic compound, boride, carbide or silicide of a transition metal, the gap in r²SCAN can be too wide as well as too narrow."], "values": {"electron_mass_mₑ": 2.7, "electron_density_of_states_mass_mₑ": 9.7, "effective_density_of_conduction_states_at_300_K_per_cm3": 7.5e+20, "conduction_bottom_at": "X", "distance_to_the_next_conduction_band_eV": 0.21, "hole_mass_mₑ": 1.0, "hole_density_of_states_mass_mₑ": 4.9, "effective_density_of_valence_states_at_300_K_per_cm3": 2.7e+20, "valence_top_at": "L", "distance_to_the_next_valence_band_eV": 0.0}, "structure": {"cell": {"a": 6.223}, "sites": [["Li", "4a", 0, 0, 0], ["Zr", "4c", 0.25, 0.25, 0.25], ["Rh", "4b", 0.5, 0.5, 0.5], ["Ge", "4d", 0.75, 0.75, 0.75]], "relaxed_in": "r²SCAN", "starting_structure": "a calculated one from the Open Quantum Materials Database"}, "ground_state": {"method": "r²SCAN", "program": "dft", "energy_above_hull_meV_per_atom": 0, "magnetic_order": "none"}, "notes_on_the_results": {"notes": ["Two bands meet at the valence top, to within 5 meV."]}, "run_times": {"this_property": ["r²SCAN single point with band energies, 7 runs (4 atoms, 5×5×5 k-mesh): from 3 s (bands at 45 k-points) to 10 s (bands at 320 k-points) on 4 vCPUs (AMD EPYC), summing to 43 s.", "BoltzTraP2, band interpolation and Boltzmann transport (4 atoms, 5 bands, 641 irreducible k-points): 42 s on 4 vCPUs (Intel Xeon).", "Together these used 5.7 vCPU-minutes."]}}